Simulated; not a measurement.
{"film": "amorphous In–Ga–Zn oxide (In:Ga:Zn = 2:1:3)", "defect": "an oxygen vacancy", "method": "Plane-wave PAW DFT in VASP 6.6.1, with the potentials In_d, Ga_d_GW, Zn, O and H, at 450 eV, in a periodic amorphous cell of about 72 metal atoms, made self-consistent at the one k-point (¼, ¼, ¼). Each run begins with a rough one in PBEsol, which in a charged cell gives a BRMIX warning, as it starts from neutral atoms. Every run is a single point at a structure that r²SCAN relaxed in our DFT code, in a cell that a learned potential had quenched. A defect's structure is a minimum from a search about one site. It needn't be the lowest there, nor its charge the stable one. The cell has one defect for about 100 O, and a uniform background cancels any charge. Its O are matched to the perfect film's by the least movement, which also names any vacant site, and a distance from the defect is from the nearest of that site and its H. r²SCAN and LAK are meta-GGAs, and HSE06 is a screened hybrid. A quadrupole coupling, as NMR sees it, is C_Q = eQV_zz/h, where V_zz is the largest principal value in size of the electric field gradient at the nucleus, with the atoms at rest and no spin. η is that tensor's asymmetry, from 0 to 1, and near 1 the sign of C_Q means little. Q is 2.85783 for ²H, −25.58 for ¹⁷O, 772 for ¹¹⁵In, 107 for ⁷¹Ga and 122 for ⁶⁷Zn, in mb (Pyykkö, Mol. Phys. 116, 1328, 2018), the last good to 8%. The cores are frozen, so their polarisation is left out. The atoms described are any H, any hydroxyl's O, the nearest metal to any H on metal and, where electrons are trapped, the nearby metal or pair of metals whose spheres gain most s electrons in r²SCAN. Beside an H, those must also match the metals that hold the electrons in our DFT code. If that leaves no O or no metal, the most changed one is added, which is that within 4 Å whose 1s level the defect moves most, up or down. In, Ga and Zn count as bonded to O within 2.65, 2.35 and 2.5 Å, and to H within 2.45, 2.2 and 2.25, and H to O within 1.3.", "film's_making": "The film is modelled by 7 cubic, periodic and stoichiometric cells of 162 atoms, with no surface and no hydrogen of their own. A learned potential cooled each from a melt, at 10 K/ps from 1,900 to 700 K, at no pressure. 3 more of this film's cells were dropped for beginning to crystallise. r²SCAN relaxed the cells to zero pressure, though a cube keeps a shear stress of about 1 GPa, and aged them: it put a vacancy (neutral, and +2) or a proton at each O, or a hydride beside each metal atom, relaxed, undid that and relaxed again, and kept any form that was over 0.04 eV lower with no O–O or metal–metal bond. A wider search can still find lower ones. A sputtered or ALD film isn't made so, and its structure may differ.", "known_errors": "Against PySCF's r²SCAN with all electrons in 11 small molecules, the gradients at In, Ga and Zn were on average 10 to 12% too small with the usual potentials, and 2 to 4% with semicore ones, which free the next s and p shells. With either they were about 4% too small at O, and 3% too large at H. In four cells of amorphous InGaZnO₄, semicore potentials raised In's by 10%, Ga's by 9% and Zn's by 4%. No value here is corrected for that. In five defects' cells with the usual potentials, a cutoff of 600 eV or four k-points moved an element's in r²SCAN by under 1% on average. No larger cell was tried, and no second code has repeated a film.", "lab_check": "Against seven measured couplings of Zn, Ga and O in crystalline oxides and hydroxides, r²SCAN's median miss was 20%, which misses our bar of 15%, LAK's 20% and HSE06's 18%. r²SCAN's were 20 to 26% too small at three Ga, 43% at the one Zn, and up to 17% too large at three O. With semicore potentials, which we tried afterwards, its median miss was 18%. We found none at In or H, or in a film.", "series": "Quadrupole couplings: oxygen vacancies in amorphous In–Ga–Zn oxide (In:Ga:Zn = 2:1:3)", "cell": {"name": "cell 1, site 117", "atoms_with_no_defect": "In24 Ga12 Zn36 O90", "side_Å": 12.56, "film's_density_g/cm³": 6.06}, "charge": "+2", "metals_about_the_vacant_site_in_the_perfect_film": "In2Zn", "atoms_within_4_Å_of_the_defect_or_described_below,_by_their_numbers_in_this_cell,_xyz_in_Å": "the vacant site: 0.00 0.00 0.00; Zn 48: 1.79 0.54 0.96; In 20: 0.57 -1.35 -1.63; In 18: -1.38 0.15 1.89; O 158: 0.50 0.57 -2.55; O 118: 0.60 0.43 2.59; O 115: 0.73 -2.62 0.03; O 127: 2.53 -0.55 -0.88; O 74: -2.74 0.15 0.14; O 91: -1.28 2.17 1.23; O 97: 1.74 2.28 0.15; O 106: -1.50 -1.89 1.93; O 105: -1.60 -1.51 -2.45; In 2: 0.92 2.66 -1.79; Zn 65: -3.00 -1.37 -1.03; O 153: 3.05 -0.70 1.63; Zn 42: 0.39 3.33 1.14; In 21: -2.79 2.14 -0.59; In 7: -1.05 -3.47 0.67; O 107: -1.20 3.31 -1.42; O 154: -2.61 1.42 -2.63", "nuclei": [{"nucleus": "¹⁷O of atom 118", "is": "the most changed O within 4 Å", "neighbours_(and_how_many_O_each_metal_has)": "Zn at 2.02 Å (4 O), Zn at 2.04 Å (4 O), In at 2.12 Å (5 O), Zn at 2.21 Å (5 O)", "from_the_defect_Å": 2.69, "in_the_perfect_film": "Zn at 2.01 Å (4 O), Zn at 2.09 Å (5 O), In at 2.16 Å (6 O), In at 2.30 Å (6 O)", "moved_from_there_Å": 0.67, "in_the_perfect_film_in_r²SCAN": {"C_Q_MHz": -1.89, "η": 0.48}, "C_Q_MHz": {"r²SCAN": 1.43, "LAK": 1.29, "HSE06": 1.55}, "η": {"r²SCAN": 0.18, "LAK": 0.34, "HSE06": 0.11}}, {"nucleus": "¹¹⁵In of atom 18", "is": "the most changed metal within 4 Å", "neighbours": "O at 2.05, 2.12, 2.13, 2.17 and 2.22 Å; nearest metal Zn at 2.92 Å", "from_the_defect_Å": 2.35, "in_the_perfect_film": "O at 2.06, 2.12, 2.16, 2.17, 2.27 and 2.34 Å; nearest metal Zn at 3.05 Å", "moved_from_there_Å": 0.24, "in_the_perfect_film_in_r²SCAN": {"C_Q_MHz": -155, "η": 0.45}, "C_Q_MHz": {"r²SCAN": 340, "LAK": 336, "HSE06": 359}, "η": {"r²SCAN": 0.56, "LAK": 0.56, "HSE06": 0.56}}], "other_atoms_within_4_Å": {"columns": "the atom (and its neighbours), its distance from the defect in Å, C_Q in MHz in the perfect film in r²SCAN, the same here in r²SCAN, LAK and HSE06, and η here in r²SCAN", "rows": ["Zn 48 (4 O) 2.11 33.8 42.5 43.3 42.8 0.59", "In 20 (5 O, was 6 O) 2.19 -304 -194 -192 -209 0.93", "O 158 (In3Zn) 2.66 -1.01 -2.03 -1.89 -2.15 0.77", "O 115 (In2Zn) 2.72 4.97 5.83 5.41 6.14 0.88", "O 127 (InGa2Zn) 2.74 3.56 3.47 3.37 3.58 0.25", "O 74 (In2Zn2) 2.75 -2.50 -1.52 -1.41 -1.62 0.21", "O 91 (In3Zn) 2.80 2.00 1.76 1.63 1.83 0.71", "O 97 (InZn3) 2.88 -2.51 2.38 2.36 -2.42 0.94", "O 106 (In2Zn) 3.09 5.13 5.39 5.02 5.61 0.44", "O 105 (In2GaZn) 3.29 3.66 3.63 3.50 3.71 0.95", "In 2 (6 O) 3.34 -214 -208 -208 -220 0.94", "Zn 65 (4 O) 3.46 -17.9 -14.3 -14.6 -14.7 0.54", "O 153 (InGaZn2) 3.53 -1.37 -1.29 -1.21 -1.31 0.85", "Zn 42 (4 O) 3.55 21.1 23.5 24.1 23.8 0.60", "In 21 (6 O) 3.57 -177 133 132 138 0.74", "In 7 (5 O) 3.68 -194 99 98 104 0.72", "O 107 (In4) 3.80 -1.60 -1.63 -1.65 -1.63 0.76", "O 154 (In3Ga) 3.97 2.57 2.69 2.45 2.88 0.50"]}, "run_times": ["r²SCAN ground state, with core levels and field gradients, in VASP, 2 runs (161 to 162 atoms): 453 to 709 s each on 16 vCPUs (AMD EPYC).", "LAK ground state, with core levels and field gradients, in VASP (161 atoms): 512 s on 16 vCPUs (AMD EPYC).", "HSE06 ground state, with core levels and field gradients, in VASP (161 atoms): 3,875 s on 16 vCPUs (AMD EPYC)."]}